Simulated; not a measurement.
{"step": "SiHCl3* → SiHCl2* + Cl*", "covered_by": "CH3O*, 6 in the cell, or 3.9 a nm²", "face": "NbSi₂(10-12)", "about": "Part of a network of reactions for the thermal atomic layer deposition of NbSi2 on itself. The slab was cut from the crystal at rev-vdW-DF2's lattice (a = 4.810, c = 6.607 Å), and is 7.6 Å thick, with its lowest 52% of atoms held and Si outermost. In rev-vdW-DF2 it had the lowest surface energy, by only 1 to 3%, of 24 endings of 6 low-index faces that aren't polar, each in its smallest cell, at chemical potentials midway between those of the film's equilibria with its two neighbouring solids. In rev-vdW-DF2's tests of this slab with Cl, CO and an adatom, a finer k-mesh than the energies' moved an energy of adsorption by up to 0.006 eV (0.5%), a wider cell (where the site was the same) by 0.01 eV (1.0%), and more held layers by 0.03 eV (2.5%), where the percentages are of those energies' mean size.", "method": "Plane-wave PAW DFT in our DFT code. rev-vdW-DF2 made the structures and vibrations, from starts that learned potentials proposed, and r²SCAN+rVV10, optB88-vdW and RPBE are single points on those structures. optB88-vdW is close kin to rev-vdW-DF2, so their agreement shows little. RPBE has no dispersion, so it binds large fragments too weakly, to the slab and to each other. A star marks what is adsorbed. Energies are electronic, with no zero-point energy unless they say so. PET-MAD ran with D3 dispersion. The slab is Nb27Si60, with its lowest 45 atoms held, in a cell of 1.53 nm² by 25 Å, with a dipole correction. Its k-mesh is 2×2 shifted for structures and 3×3 shifted for energies, which are extrapolated from a Gaussian smearing of 0.2 eV. Each energy had a search for lower electronic states. rev-vdW-DF2's also tested for a magnet, and the other methods have spin only where it found one. In a bond or a structure the slab's atoms are marked (s) and the layer's (l), and z is from the slab's highest atom under the layer alone. Atoms count as bonded within 1.22 times the sum of their covalent radii plus 0.1 Å, and hollows of different stacking aren't told apart. Wavenumbers are with the slab held still, so by the reduced mass the stretch of a bond to one of its atoms is too low, by up to about half where that atom is much the lighter. The layer is held still too, so the stretch of a heavy atom's bond to one of its light atoms can be several times too low. The layer's copies are spectators, and whatever the equation names is added to them. Every structure has that same count, which stay whole on the slab but are arranged anew, and its energy is taken against the layer alone, as its own search arranged it, which needn't be the lowest way. What is added can squeeze the spectators into the rest of a small cell, which can cost more than on a wide face at this coverage. Only a metal atom that is added, bare or in a complex, may bond to spectators, and not if one of its ligands is their like. Any other bond to one counts as another species, and so as another step. Whether such a layer would form, or last at a process's temperature, isn't tested here. Each reactant and product is at its lowest found, in a cell of its own with the whole layer. But SiHCl3* was sought by landing the free molecule, so a lower form may lie behind a barrier. A path may pass through such a form, and the values still count from the given one.", "the_layer_alone_in_rev-vdW-DF2": {"copies_by_their_bonds": {"O to 1 Nb and 1 Si": 6}}, "search": "The learned potential PET-MAD began 36 scans and 80 guesses with the bonds half made, and refined the lowest. DFT tried 4 of its lowest paths, and a lower one may exist. Moves between sites, of the spectators too, are taken to be faster than the step.", "known_errors": ["Against 15 barriers of small molecules on Ru, Rh, Ir and NiAl, derived from measurements (three are those of functionals that match molecular beams, one of them RPBE), the mean absolute error was 0.41 eV (46% of the mean size) in rev-vdW-DF2, 0.50 (55%) in r²SCAN+rVV10, 0.35 (39%) in optB88-vdW and 0.16 (18%) in RPBE. On average rev-vdW-DF2 put the 7 from the gas 0.56 eV (77%) too low, the 5 splittings on the surface 0.29 eV (31%) too low and the 3 recombinations 0.28 eV (22%) too high. In rev-vdW-DF2, 29 differences between them of over 0.2 eV (0.87 on average) were 58% off, and 86% had the right sign. So rev-vdW-DF2 missed our pass mark (0.2 eV and 25%, with differences under 50% off and 85% right in sign). RPBE met it. Trends between faces are barely tested. No measured case had a halogen, a precursor or a large ligand, or was on Mo or a silicide.", "That check is of clean faces. Among spectators only two values were checked, water's binding among O on Ru and CO's barrier to burning among O on Rh (with 0.44 of a layer, against the measured 0.5), and the mean absolute error was 0.18 eV (20% of the mean size) in rev-vdW-DF2, 0.33 (37%) in r²SCAN+rVV10, 0.18 (21%) in optB88-vdW and 0.27 (30%) in RPBE. These are too few for a pass.", "A lower arrangement may exist. A fragment that is no step's reactant has seldom had such a start.", "Of 161 random states and tops on covered faces, a search twice as long from another seed found one lower by over 0.1 eV for 29 (18%), by 1.12 eV at most, and only a higher one for 25. It found one for 1 of the 2 that had none.", "In 14 random cases with no spin in the narrower cells, VASP's r²SCAN+rVV10 gave the saddles' heights over their two ends within 0.008 eV of this program's on average (1.0% of their mean size), and 0.04 eV at worst."], "outcome": "On the lowest proposed path DFT couldn't converge this step's saddle, so the barrier is only an estimate, which may be too high or too low. The top is no stationary point: DFT relaxed it with its reacting coordinates held where PET-MAD's path was highest, and with springs on any other bond within the adsorbate that was about to part. Its distances from the slab were held too, as a first relaxation slid away from that point or was otherwise unsound. ", "in_rev-vdW-DF2": {"apart": {"SiHCl3*": "it lies clear of the slab"}, "at_the_top": {"bonds_to_the_slab_Å": {"H3–Nb(s)": [2.12]}, "own_bonds_Å": {"Cl1–Si2": 2.05, "Si2–H3": 1.51, "Si2–Cl4": 2.1, "Si2–Cl5": 2.05}, "bader_charge_e": -0.16, "bader_charges_e": {"Cl1": -0.73, "Si2": 2.7, "H3": -0.65, "Cl4": -0.73, "Cl5": -0.74}, "work_function_eV": {"the_layer_alone": 3.12, "with_it": 3.52}, "wavenumbers_cm-1": "50i 43 47 56 64 109 168 170 195 378 495 524 564 688 1961", "to_the_nearest_spectators_Å": ["Cl4–H(l) 2.86", "Cl5–H(l) 2.94", "Cl4–H(l) 3.03"], "structure_Å": "Cl1 0.00 0.00 3.52; Si2 -0.34 1.60 2.29; H3 -0.35 0.97 0.92; Cl4 1.12 3.05 2.69; Cl5 -2.17 2.42 2.71; Nb(s) 0.31 1.04 -1.09; H(l) 3.28 4.91 2.39; H(l) -2.82 -0.45 2.70; H(l) 3.04 0.74 3.06"}}, "notes": ["The clean face's top is no saddle.", "In RPBE the reactant lies above the free molecule at this structure, so barriers and rates from that state mean little there."], "doubts": ["Some of these results are doubtful; see the notes after them."], "notes_on_the_results": {"doubts": ["On PET-MAD 18 of 56 starts of SiHCl3* broke up, so it may split where it reaches the slab, as most of those starts put it in a ready hole in the layer. Its state is only the lowest that stayed whole.", "Another path has a saddle in rev-vdW-DF2, at +1.09 eV from this top."]}, "run_times": ["a search for a fragment's layers with the learned potential PET-MAD (197 atoms): 9,747 s on 16 vCPUs (AMD EPYC).", "anneals by molecular dynamics, and relaxations with a learned potential, and not DFT (117 atoms): 45 s on one shared H100.", "relaxations with a learned potential, and not DFT (117 atoms): 1 s on one shared H100.", "rev-vdW-DF2 relaxation of a slab in our DFT code, 5 runs (117 atoms): 162 to 326 s each on 16 vCPUs (AMD EPYC, Intel Xeon).", "rev-vdW-DF2 single point on a slab in our DFT code, with a search for lower electronic states, 3 runs (117 to 122 atoms): 44 to 436 s each on 16 vCPUs (AMD EPYC, Intel Xeon).", "a search for a fragment's poses with the learned potential PET-MAD (92 atoms): 611 s on 16 vCPUs (AMD EPYC).", "a search for a step's saddles with the learned potential PET-MAD, 2 runs (92 to 122 atoms): 2,884 to 3,945 s each on 16 vCPUs (AMD EPYC, Intel Xeon).", "a search for a fragment's poses among spectators with the learned potential PET-MAD (122 atoms): 586 s on 16 vCPUs (Intel Xeon).", "rev-vdW-DF2 search for a saddle and its ends in our DFT code, with the learned potential PET-MAD choosing the steps, 2 runs (122 atoms): 591 to 3,391 s each on 16 vCPUs (AMD EPYC).", "r²SCAN+rVV10 single point on a slab in our DFT code, with a search for lower electronic states, 2 runs (117 to 122 atoms): 239 to 240 s each on 16 vCPUs (AMD EPYC, Intel Xeon).", "optB88-vdW single point on a slab in our DFT code, with a search for lower electronic states, 2 runs (117 to 122 atoms): 78 to 126 s each on 16 vCPUs (AMD EPYC, Intel Xeon).", "RPBE single point on a slab in our DFT code, with a search for lower electronic states, 2 runs (117 to 122 atoms): 66 to 115 s each on 16 vCPUs (AMD EPYC, Intel Xeon).", "rev-vdW-DF2 relaxation of a held top in our DFT code, with the learned potential PET-MAD choosing the steps (122 atoms): 76 s on 16 vCPUs (AMD EPYC).", "rev-vdW-DF2 force constants of an adsorbate by finite differences in our DFT code (122 atoms): 458 s on 16 vCPUs (AMD EPYC)."]}